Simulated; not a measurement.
{"material": "β-Al₀.₇₅Ga₁.₂₅O₃/β-Al₀.₅In₀.₂₅Ga₁.₂₅O₃ on β-Al₀.₇₅Ga₁.₂₅O₃(001)", "family": "junctions of β-Ga₂O₃'s alloys", "design": {"substrate": "beta-Al0.75Ga1.25O3", "face": "001", "first": "beta-Al0.75Ga1.25O3", "second": "beta-Al0.5In0.25Ga1.25O3"}, "junction": "β-Al₀.₇₅Ga₁.₂₅O₃/β-Al₀.₅In₀.₂₅Ga₁.₂₅O₃ on β-Al₀.₇₅Ga₁.₂₅O₃(001)", "structure": "β-gallia", "substrate": "β-Al₀.₇₅Ga₁.₂₅O₃", "face": "(001)", "method": {"program": "dft", "version": "0.2.0 for most permittivities and relaxations of superlattices", "settings": "PAW at 520 eV. Each layer is relaxed in r²SCAN as a strained bulk crystal. Its band edges are those of a dielectric-dependent hybrid, which is PBE0 with its share of exact exchange set once to the inverse of the layer's electronic permittivity in r²SCAN. r²SCAN adds the shifts from a finer k-mesh and from spin–orbit coupling. The potentials at the atoms of an r²SCAN superlattice line up the two layers, whose middles are held while the interfaces relax, and the barriers are the mean of its two interfaces'."}, "check_against_measurements": {"summary": "The barrier for electrons was compared with 10 measured junctions of β-(Al,Ga)₂O₃ on β-Ga₂O₃ (Bhuiyan et al., 2020, 2021 and 2023; Wakabayashi et al., 2018), each a valence offset from photoemission plus measured gaps, with up to 52% Al, which was rounded to eighths. Its mean error was 0.07 eV in a value and 0.12 eV in a change between two junctions, but nine of the ten come from one laboratory and are uncertain by 0.15 to 0.2 eV, and four are on (100), which isn't offered here since its calculated value depends by up to 0.2 eV on where the alloy's cell is cut. The barrier for holes, on which the type of alignment rests, failed its check, and the face's effect, alloys with In or more Al, other substrates and the gaps are unchecked.", "properties": {"barrier for electrons": {"bar": "met", "least_change_taken_as_resolved": "0.2 eV"}}, "failed": {"barrier for holes": "an error in a change of 0.133 eV, against a bar of 0.06 and 0.125 for predicting no change"}}, "warnings": "An alloy is one small ordered cell, the interfaces are undoped, and the atoms don't vibrate. Whether a layer could be grown, or would relax its strain, separate or take another structure, is untested.", "definitions": "The barrier for electrons is the second layer's conduction edge less the first's, and that for holes is the first's valence edge less the second's. Of the four methods, the last is the result, and the only one that the check against measurements speaks of. The substrate only sets the lattice in the plane. Strain is positive under tension, against a lattice that in an alloy is interpolated linearly between calculated ones.", "barriers_from_the_first_layer_into_the_second_eV": {"r²SCAN": {"electrons": -0.446, "holes": -0.06}, "HSE06": {"electrons": -0.46, "holes": -0.076}, "dielectric-dependent hybrid": {"electrons": -0.512, "holes": -0.162}, "that hybrid with spin–orbit coupling": {"electrons": -0.512, "holes": -0.161}}, "calculated_alignment": "straddling (type I)", "layers": [{"material": "β-Al₀.₇₅Ga₁.₂₅O₃", "is_an_ordered_model_of_an_alloy": true, "strains_along_the_cell_vectors_in_the_plane_percent": [0.0, 0.0], "principal_strains_in_the_plane_percent": [-0.0, 0.0], "strain_along_the_growth_percent": -0.12, "mean_bonds_A": {"Al–O": 1.936, "Ga–O": 1.987, "Ga–O in tetrahedra": 1.843}, "electronic_permittivity_r2scan": 3.45, "share_of_exact_exchange": 0.29, "orbitals_of_the_edges_r2scan": {"valence": {"O 2p": 0.98, "Ga 4p": 0.008}, "conduction": {"O 2s": 0.309, "O 2p": 0.052, "Al 3s": 0.131, "Ga 4s": 0.496, "Ga 4p": 0.011}}, "gap_eV": {"r²SCAN": 3.657, "HSE06": 4.79, "dielectric-dependent hybrid": 5.936, "that hybrid with spin–orbit coupling": 5.937}, "structure_before_relaxing_A": {"symbols": ["O", "O", "O", "O", "O", "O", "O", "O", "O", "O", "O", "O", "Al", "Al", "Al", "Ga", "Ga", "Ga", "Ga", "Ga"], "cell": [[12.086, 0.0, 0.0], [0.0, 2.991, 0.0], [-1.378429, 0.0, 5.569971]], "positions": [[1.842563, 0.0, 0.612697], [7.885563, 1.4955, 0.612697], [5.6404, 0.0, 1.431483], [11.6834, 1.4955, 1.431483], [9.392749, 0.0, 2.434077], [3.349749, 1.4955, 2.434077], [1.314823, 0.0, 3.135894], [7.357823, 1.4955, 3.135894], [5.067172, 0.0, 4.138489], [-0.975828, 1.4955, 4.138489], [8.865009, 0.0, 4.957274], [2.822009, 1.4955, 4.957274], [7.543933, 0.0, 1.748971], [1.500933, 1.4955, 1.748971], [3.163638, 0.0, 3.821], [9.206638, 1.4955, 3.821], [10.715682, 0.0, 1.141844], [4.672682, 1.4955, 1.141844], [-0.008111, 0.0, 4.428127], [6.034889, 1.4955, 4.428127]]}, "structure_after_relaxing_A": {"symbols": ["O", "O", "O", "O", "O", "O", "O", "O", "O", "O", "O", "O", "Al", "Al", "Al", "Ga", "Ga", "Ga", "Ga", "Ga"], "cell": [[12.086, 0.0, 0.0], [0.0, 2.991, 0.0], [-1.407807, 0.0, 5.5634]], "positions": [[1.835889, -0.0, 0.670861], [7.821627, 1.4955, 0.634397], [5.668664, 0.0, 1.426288], [11.758487, 1.4955, 1.457143], [9.334858, -0.0, 2.393443], [3.313077, 1.4955, 2.437972], [1.347938, 0.0, 3.127194], [7.315649, 1.4955, 3.090827], [4.972767, -0.0, 4.112704], [-0.989107, 1.4955, 4.137924], [8.827507, -0.0, 4.968665], [2.811166, 1.4955, 4.903993], [7.50264, 0.0, 1.741779], [1.508095, 1.4955, 1.780607], [3.153061, 0.0, 3.79119], [9.191885, 1.4955, 3.804368], [10.735992, 0.0, 1.164483], [4.650844, 1.4955, 1.124134], [0.026478, 0.0, 4.449962], [5.99441, 1.4955, 4.41607]]}}, {"material": "β-Al₀.₅In₀.₂₅Ga₁.₂₅O₃", "is_an_ordered_model_of_an_alloy": true, "strains_along_the_cell_vectors_in_the_plane_percent": [-1.93, -2.06], "principal_strains_in_the_plane_percent": [-2.06, -1.93], "strain_along_the_growth_percent": 1.53, "mean_bonds_A": {"In–O": 2.123, "Al–O": 1.94, "Ga–O": 1.981, "Ga–O in tetrahedra": 1.839}, "electronic_permittivity_r2scan": 3.59, "share_of_exact_exchange": 0.278, "orbitals_of_the_edges_r2scan": {"valence": {"O 2p": 0.976, "Ga 4p": 0.007}, "conduction": {"O 2s": 0.296, "O 2p": 0.069, "In 5s": 0.141, "Al 3s": 0.072, "Ga 4s": 0.404, "Ga 4p": 0.013}}, "gap_eV": {"r²SCAN": 3.151, "HSE06": 4.254, "dielectric-dependent hybrid": 5.263, "that hybrid with spin–orbit coupling": 5.264}, "structure_before_relaxing_A": {"symbols": ["O", "O", "O", "O", "O", "O", "O", "O", "O", "O", "O", "O", "In", "Al", "Ga", "Al", "Ga", "Ga", "Ga", "Ga"], "cell": [[12.086, 0.0, 0.0], [0.0, 2.991, 0.0], [-1.362191, 0.0, 5.72497]], "positions": [[1.844349, 0.0, 0.629747], [7.887349, 1.4955, 0.629747], [5.644573, 0.0, 1.471317], [11.687573, 1.4955, 1.471317], [9.399845, 0.0, 2.501812], [3.356845, 1.4955, 2.501812], [1.323965, 0.0, 3.223158], [7.366965, 1.4955, 3.223158], [5.079236, 0.0, 4.253653], [-0.963764, 1.4955, 4.253653], [8.87946, 0.0, 5.095223], [2.83646, 1.4955, 5.095223], [7.549032, 0.0, 1.797641], [1.506032, 1.4955, 1.797641], [3.174777, 0.0, 3.927329], [9.217777, 1.4955, 3.927329], [10.719011, 0.0, 1.173619], [4.676011, 1.4955, 1.173619], [0.004798, 0.0, 4.551351], [6.047798, 1.4955, 4.551351]]}, "structure_after_relaxing_A": {"symbols": ["O", "O", "O", "O", "O", "O", "O", "O", "O", "O", "O", "O", "In", "Al", "Ga", "Al", "Ga", "Ga", "Ga", "Ga"], "cell": [[12.086, 0.0, 0.0], [0.0, 2.991, 0.0], [-1.354026, 0.0, 5.742414]], "positions": [[1.851195, 0.0, 0.693112], [8.022305, 1.4955, 0.508864], [5.475033, 0.0, 1.358879], [11.755918, 1.4955, 1.478019], [9.553272, 0.0, 2.647789], [3.259855, 1.4955, 2.47072], [1.271803, 0.0, 3.166959], [7.47247, 1.4955, 3.404367], [5.040207, 0.0, 4.207705], [-0.922569, 1.4955, 4.333462], [9.030132, 0.0, 5.126944], [2.726092, 1.4955, 5.020083], [7.522173, 0.0, 1.8572], [1.452996, 1.4955, 1.82855], [3.135445, 0.0, 3.852268], [9.348405, 1.4955, 4.020348], [10.743669, 0.0, 1.192936], [4.464026, 1.4955, 1.063135], [0.078912, 0.0, 4.629044], [6.038404, 1.4955, 4.563752]]}}], "superlattice": {"thicknesses_A": {"β-Al₀.₅In₀.₂₅Ga₁.₂₅O₃": 14.4, "β-Al₀.₇₅Ga₁.₂₅O₃": 13.9}, "atoms_held": [1, 4, 7, 10, 13, 16, 19, 21, 23, 25, 26, 28, 31, 34, 37, 39, 41, 44, 46, 48, 51, 53, 54, 56, 58, 60, 63, 66, 69, 72, 75, 78, 80, 82, 85, 88, 91, 93, 95, 98], "structure_before_relaxing_A": {"symbols": ["O", "O", "O", "O", "O", "O", "O", "O", "O", "O", "O", "O", "O", "O", "O", "O", "O", "O", "O", "O", "O", "O", "O", "O", "O", "O", "O", "O", "O", "O", "In", "In", "In", "Al", "Al", "Al", "Ga", "Ga", "Al", "Al", "Ga", "Ga", "Ga", "Ga", "Ga", "Ga", "Ga", "Ga", "Ga", "Ga", "O", "O", "O", "O", "O", "O", "O", "O", "O", "O", "O", "O", "O", "O", "O", "O", "O", "O", "O", "O", "O", "O", "O", "O", "O", "O", "O", "O", "O", "O", "Al", "Al", "Al", "Al", "Al", "Al", "Al", "Ga", "Ga", "Ga", "Ga", "Ga", "Ga", "Ga", "Ga", "Ga", "Ga", "Ga", "Ga", "Ga"], "cell": [[12.086, 0.0, 0.0], [0.0, 2.991, 0.0], [5.181418, 0.0, 28.264535]], "positions": [[1.851195, 0.0, 0.693112], [12.583169, 0.0, 6.435526], [11.229143, 0.0, 12.17794], [8.022305, 1.4955, 0.508864], [6.668279, 1.4955, 6.251278], [5.314253, 1.4955, 11.993692], [5.475033, 0.0, 1.358879], [4.121007, 0.0, 7.101293], [2.766981, 0.0, 12.843707], [11.755918, 1.4955, 1.478019], [10.401892, 1.4955, 7.220433], [9.047866, 1.4955, 12.962847], [9.553272, 0.0, 2.647789], [8.199246, 0.0, 8.390203], [6.84522, 0.0, 14.132617], [3.259855, 1.4955, 2.47072], [1.905829, 1.4955, 8.213134], [12.637803, 1.4955, 13.955548], [1.271803, 0.0, 3.166959], [12.003777, 0.0, 8.909373], [7.47247, 1.4955, 3.404367], [6.118444, 1.4955, 9.146781], [5.040207, 0.0, 4.207705], [3.686181, 0.0, 9.950119], [11.163431, 1.4955, 4.333462], [9.809405, 1.4955, 10.075876], [9.030132, 0.0, 5.126944], [7.676106, 0.0, 10.869358], [2.726092, 1.4955, 5.020083], [13.458066, 1.4955, 10.762497], [7.522173, 0.0, 1.8572], [6.168147, 0.0, 7.599614], [4.814121, 0.0, 13.342028], [1.452996, 1.4955, 1.82855], [12.18497, 1.4955, 7.570964], [10.830944, 1.4955, 13.313378], [3.135445, 0.0, 3.852268], [1.781419, 0.0, 9.594682], [9.348405, 1.4955, 4.020348], [7.994379, 1.4955, 9.762762], [10.743669, 0.0, 1.192936], [9.389643, 0.0, 6.93535], [8.035617, 0.0, 12.677764], [4.464026, 1.4955, 1.063135], [3.11, 1.4955, 6.805549], [13.841974, 1.4955, 12.547963], [12.164912, 0.0, 4.629044], [10.810886, 0.0, 10.371458], [6.038404, 1.4955, 4.563752], [4.684378, 1.4955, 10.306166], [9.832921, 0.0, 17.808596], [8.425114, 0.0, 23.371996], [3.732659, 1.4955, 17.772132], [14.410852, 1.4955, 23.335532], [13.665696, 0.0, 18.564023], [12.257889, 0.0, 24.127423], [7.669519, 1.4955, 18.594878], [6.261712, 1.4955, 24.158278], [5.24589, 0.0, 19.531178], [15.924083, 0.0, 25.094578], [11.310109, 1.4955, 19.575707], [9.902302, 1.4955, 25.139107], [10.752777, 0.0, 14.701529], [9.34497, 0.0, 20.264929], [7.937163, 0.0, 25.828329], [4.634488, 1.4955, 14.665162], [15.312681, 1.4955, 20.228562], [13.904874, 1.4955, 25.791962], [14.377606, 0.0, 15.687039], [12.969799, 0.0, 21.250439], [11.561992, 0.0, 26.813839], [8.415732, 1.4955, 15.712259], [7.007925, 1.4955, 21.275659], [5.600118, 1.4955, 26.839059], [6.146346, 0.0, 16.543], [4.738539, 0.0, 22.1064], [15.416732, 0.0, 27.6698], [12.216005, 1.4955, 16.478328], [10.808198, 1.4955, 22.041728], [9.400391, 1.4955, 27.605128], [15.499672, 0.0, 18.879514], [14.091865, 0.0, 24.442914], [9.505127, 1.4955, 18.918342], [8.09732, 1.4955, 24.481742], [12.5579, 0.0, 15.365525], [11.150093, 0.0, 20.928925], [9.742286, 0.0, 26.492325], [6.510724, 1.4955, 15.378703], [5.102917, 1.4955, 20.942103], [15.78111, 1.4955, 26.505503], [6.647024, 0.0, 18.302218], [5.239217, 0.0, 23.865618], [12.647876, 1.4955, 18.261869], [11.240069, 1.4955, 23.825269], [9.431317, 0.0, 16.024297], [8.02351, 0.0, 21.587697], [6.615703, 0.0, 27.151097], [3.313249, 1.4955, 15.990405], [13.991442, 1.4955, 21.553805], [12.583635, 1.4955, 27.117205]]}, "structure_after_relaxing_A": {"symbols": ["O", "O", "O", "O", "O", "O", "O", "O", "O", "O", "O", "O", "O", "O", "O", "O", "O", "O", "O", "O", "O", "O", "O", "O", "O", "O", "O", "O", "O", "O", "In", "In", "In", "Al", "Al", "Al", "Ga", "Ga", "Al", "Al", "Ga", "Ga", "Ga", "Ga", "Ga", "Ga", "Ga", "Ga", "Ga", "Ga", "O", "O", "O", "O", "O", "O", "O", "O", "O", "O", "O", "O", "O", "O", "O", "O", "O", "O", "O", "O", "O", "O", "O", "O", "O", "O", "O", "O", "O", "O", "Al", "Al", "Al", "Al", "Al", "Al", "Al", "Ga", "Ga", "Ga", "Ga", "Ga", "Ga", "Ga", "Ga", "Ga", "Ga", "Ga", "Ga", "Ga"], "cell": [[12.086, 0.0, 0.0], [0.0, 2.991, 0.0], [5.181418, 0.0, 28.264535]], "positions": [[1.86081, 0.0, 0.718543], [12.583169, 0.0, 6.435526], [11.254583, 0.0, 12.17742], [8.01641, 1.4955, 0.476713], [6.668279, 1.4955, 6.251278], [5.302853, 1.4955, 11.97044], [5.471792, 0.0, 1.427625], [4.121007, 0.0, 7.101293], [2.717996, 0.0, 12.793514], [11.768489, 1.4955, 1.47396], [10.401892, 1.4955, 7.220433], [9.077382, 1.4955, 12.969275], [9.550445, 0.0, 2.658241], [8.199246, 0.0, 8.390203], [6.803959, 0.0, 14.025732], [3.262253, 1.4955, 2.483464], [1.905829, 1.4955, 8.213134], [12.64376, 1.4955, 13.997544], [1.27162, 0.0, 3.173915], [12.003777, 0.0, 8.909373], [7.472231, 1.4955, 3.396368], [6.118444, 1.4955, 9.146781], [5.03595, 0.0, 4.23506], [3.686181, 0.0, 9.950119], [11.161047, 1.4955, 4.329037], [9.809405, 1.4955, 10.075876], [9.030132, 0.0, 5.126944], [7.68409, 0.0, 10.86025], [2.726092, 1.4955, 5.020083], [13.431494, 1.4955, 10.74938], [7.530177, 0.0, 1.829642], [6.168147, 0.0, 7.599614], [4.748263, 0.0, 13.290635], [1.463819, 1.4955, 1.850966], [12.18497, 1.4955, 7.570964], [10.8667, 1.4955, 13.31629], [3.143961, 0.0, 3.858729], [1.781419, 0.0, 9.594682], [9.336787, 1.4955, 4.024336], [7.994379, 1.4955, 9.762762], [10.75015, 0.0, 1.232785], [9.389643, 0.0, 6.93535], [8.063085, 0.0, 12.649783], [4.482728, 1.4955, 1.082788], [3.11, 1.4955, 6.805549], [13.792674, 1.4955, 12.541309], [12.164912, 0.0, 4.629044], [10.817884, 0.0, 10.366553], [6.038404, 1.4955, 4.563752], [4.678488, 1.4955, 10.289362], [9.854043, 0.0, 17.820847], [8.425114, 0.0, 23.371996], [3.716553, 1.4955, 17.783461], [14.410852, 1.4955, 23.335532], [13.665696, 0.0, 18.564023], [12.260266, 0.0, 24.142586], [7.669519, 1.4955, 18.594878], [6.257521, 1.4955, 24.144007], [5.24589, 0.0, 19.531178], [15.935958, 0.0, 25.110695], [11.310109, 1.4955, 19.575707], [9.895182, 1.4955, 25.127527], [10.723133, 0.0, 14.663692], [9.34497, 0.0, 20.264929], [7.918339, 0.0, 25.810954], [4.637858, 1.4955, 14.824008], [15.312681, 1.4955, 20.228562], [13.922694, 1.4955, 25.777964], [14.343051, 0.0, 15.636887], [12.969799, 0.0, 21.250439], [11.522914, 0.0, 26.821791], [8.467769, 1.4955, 15.747444], [7.007925, 1.4955, 21.275659], [5.632853, 1.4955, 26.853024], [6.194987, 0.0, 16.560036], [4.738539, 0.0, 22.1064], [15.479795, 0.0, 27.709441], [12.200798, 1.4955, 16.465912], [10.808198, 1.4955, 22.041728], [9.330797, 1.4955, 27.558738], [15.499672, 0.0, 18.879514], [14.112772, 0.0, 24.445377], [9.505127, 1.4955, 18.918342], [8.080402, 1.4955, 24.476984], [12.515463, 0.0, 15.330958], [11.150093, 0.0, 20.928925], [9.709923, 0.0, 26.460495], [6.587367, 1.4955, 15.415319], [5.102917, 1.4955, 20.942103], [15.805213, 1.4955, 26.54764], [6.655, 0.0, 18.317692], [5.239217, 0.0, 23.865618], [12.637304, 1.4955, 18.257316], [11.240069, 1.4955, 23.825269], [9.461672, 0.0, 16.035286], [8.02351, 0.0, 21.587697], [6.635308, 0.0, 27.189142], [3.24126, 1.4955, 16.033535], [13.991442, 1.4955, 21.553805], [12.565895, 1.4955, 27.04002]]}}, "run_times": ["r²SCAN relaxation of a strained layer in the DFT code, 2 runs (20 atoms): 31 s each on 16 vCPUs (AMD EPYC).", "r²SCAN bands and permittivity of a strained layer in the DFT code, 2 runs (20 atoms): 77 to 79 s each on 16 vCPUs (AMD EPYC).", "r²SCAN, HSE06, dielectric-dependent hybrid and spin–orbit levels of a strained layer in the DFT code, 2 runs (20 atoms): 76 to 105 s each on 16 vCPUs (AMD EPYC, Intel Xeon).", "r²SCAN relaxation of the superlattice (100 atoms): 117 s on 16 vCPUs (Intel Xeon)."]}